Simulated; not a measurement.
{"formula": "ZrBe2", "space_group": "P6/mmm", "property": "plasma frequency and Fermi velocity", "method": {"name": "r²SCAN", "program": "The DFT code and BoltzTraP2 26.3.1", "known_error": "In our tests on 28 metals, its plasma frequencies missed the measured ones by 13% in the median and were mostly too high, most of all in the magnets Fe and FeSn, at 1.7 and 2.6 times the measured."}, "notes": ["BoltzTraP2 interpolated the bands from 363 irreducible k-points. The sums over the Fermi surface are at 300 K, without spin–orbit coupling. The plasma frequency is Drude's, unscreened. All electrons are taken to have one mean free path λ, which isn't calculated. Correlations that make electrons heavier are left out."], "caution": "The crystal's structure or ground state is in some doubt; see the notes after the results.", "values": {"plasma_frequency_eV": 4.96, "rms_fermi_velocity_1e5_m_per_s": 4.81, "resistivity_times_mean_free_path_1e-16_ohm_m2": 9.73, "lowest_plasma_frequency_eV": 4.42, "highest_plasma_frequency_eV": 5.9, "resistivity_times_mean_free_path_along_best_axis_1e-16_ohm_m2": 6.79, "resistivity_times_mean_free_path_along_worst_axis_1e-16_ohm_m2": 12.4}, "structure": {"cell": {"a": 3.816, "c": 3.247}, "sites": [["Zr", "1a", 0, 0, 0], ["Be", "2d", "1/3", "2/3", 0.5]], "relaxed_in": "r²SCAN", "starting_structure": "a calculated one from the Materials Project"}, "ground_state": {"method": "r²SCAN", "program": "dft", "energy_above_hull_meV_per_atom": 23, "magnetic_order": "none"}, "notes_on_the_results": {"notes": ["The plasma frequency is 4.42 eV in the ab plane and 5.90 along c, with a root mean square of 4.96. On their own k-mesh, these sums have 0.56 states per eV and atom at the Fermi level.", "The resistivity times λ is 12.4 × 10⁻¹⁶ Ω m² in the ab plane and 6.79 along c, with a harmonic mean of 9.73.", "The remaining notes are on the crystal's structure and ground state.", "Learned potentials relaxed some other structures of this formula and put them higher, and DFT didn't calculate them, so one may still be lower."]}, "run_times": {"this_property": ["r²SCAN single point with band energies, 3 runs (3 atoms, 1,200 k-points): from 4 s (bands at 152 k-points) to 6 s (bands at 320 k-points) on 4 vCPUs, summing to 15 s.", "BoltzTraP2, band interpolation and Boltzmann transport, 2 runs (3 atoms, 3 bands): 5 s (152 irreducible k-points) and 5 s (363 irreducible k-points) on 4 vCPUs (AMD EPYC).", "Together these used 1.7 vCPU-minutes."]}}